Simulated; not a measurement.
{"formula": "SiP2O7", "space_group": "P6_3/m", "property": "point defect", "of": {"defect": "interstitial Cu"}, "method": {"name": "r²SCAN supercell at one k-point, searched from several starting structures in PBEsol, corrected for its size, and set against HSE06's band edges", "program": "VASP 6.6.1, with our DFT code for the band edges and the permittivity, and pydefect 0.10.1 for the correction", "known_error": "Twenty-nine levels of Ti to Cu, nearly all in tetrahedral semiconductors, were 0.2 eV from measured ones on average, but both in gaps of over 3.5 eV were 0.8 too high; formation energies were 0.5 eV off for Schottky and Frenkel pairs, nearly all in halides, and a like calculation of neutral oxygen vacancies was 0.8 eV off."}, "notes": ["Charges from +3 to −3 were calculated, in a supercell of 80 atoms whose images lie 9.4 Å apart. There, at one mean-value k-point, away from Γ, VASP relaxed 15 defect structures with PBEsol, and then, with r²SCAN, the best at each charge that the defect held. A relaxation stops, often at its first step in the second functional, once it is predicted to gain under 4 meV more in the first or 8 meV in the second, and that gain is counted. One that runs out of steps may have up to 50 meV left. The size correction (after Kumagai and Oba) uses a static permittivity of 5.6 to 6.1 by axis.", "Each charge's spin was chosen at a k-point that splits degenerate levels, and in PBEsol unless another came close there, so a higher one may be the true one. Only its likeliest places were calculated, so a lower one may have been missed. Only the nearest neighbours are listed, so longer bonds may be left out.", "The remaining notes are on the crystal's structure and ground state.", "A real form can lie above another if it is made at high pressure or temperature. DFT can also misrank two forms, as r²SCAN puts rutile above anatase, and hcp Co above bcc.", "The gap in r²SCAN is typically 20 to 30% too narrow, by our tests."], "caution": "Some of these results are doubtful; see the notes after them.", "values": {"stable_charges": null, "transition_levels": null, "formation_energy_with_fermi_level_at_valence_band_top_eV": null, "formation_energy_with_fermi_level_in_mid_gap_eV": null}, "structure": {"cell": {"a": 4.718, "c": 12.032}, "sites": [["Si", "2b", 0, 0, 0], ["P", "4f", "1/3", "2/3", 0.12], ["O", "2c", "1/3", "2/3", 0.25], ["O", "12i", 0.0637, 0.3298, 0.086]], "relaxed_in": "r²SCAN", "starting_structure": "a measured one from the Crystallography Open Database"}, "ground_state": {"method": "r²SCAN", "program": "our DFT code", "energy_above_hull_meV_per_atom": 6, "magnetic_order": "none"}, "notes_on_the_results": {"notes": ["The band edges are HSE06's, by our DFT code, 8.2 eV apart. Aligned by the mean electrostatic potential, HSE06's valence-band top lies 0.90 eV below r²SCAN's, and its conduction-band bottom 0.32 eV above r²SCAN's, whose gap is 6.96 eV with the supercell's settings. Unless it is said below, a deep level stays put while those edges move, so its depth changes by that edge's shift.", "The defect's levels aren't settled, since at a charge of +3 a run didn't finish or didn't settle, and at a charge of −1 and −3 the whole cell rearranged. Started from the same rearrangement, the perfect supercell gains nothing that matters in PBEsol, so the rearrangement is the defect's own, and reaches too far for this cell.", "The study goes on without counting those runs of the defect, so none of the numbers below is settled. That leaves no calculated state at a charge of −3, though one there may be stable. It may lie far lower, so any formation energy below may be far too high, and any charge beyond those that were calculated is a guess. As the Fermi level rises through the gap, the defect's charge goes from +2 to +1, then −1, then −2. (+2/+1) lies 2.00 eV above the valence-band top and 6.19 eV below the conduction-band bottom. (+1/−1) lies 5.87 eV above the valence-band top and 2.31 eV below the conduction-band bottom. It takes more than one electron at once (negative U), and there the charge 0 lies 0.34 eV higher. (−1/−2) lies 7.14 eV above the valence-band top and 1.05 eV below the conduction-band bottom.", "At a charge of +1, it has 6 O at 2.23 to 2.29 Å. At a charge of +2, with one unpaired electron and 69% of the atoms' spin on one Cu, it has 4 O at 1.97 Å. At a charge of −1, it has 2 P at 2.29 to 2.33 Å and 7 O at 2.35 to 2.79 Å, and one O atom has moved 0.8 Å away from it. At a charge of −2, with one unpaired electron and 92% of the atoms' spin on one Cu, two P and three O, it has 2 P at 2.23 Å and 5 O at 2.54 to 2.70 Å, and one O atom has moved 1.0 Å away from it.", "Formation energy, not settled: 2.49 eV with the Fermi level in mid-gap (−3.60 eV at the valence-band top and 0.91 eV at the conduction-band bottom), under the conditions of growth that favour the defect most, with a chemical potential, counted from the element at 0 K, of 0.00 eV for Cu, in equilibrium with elemental Cu. Where the energy is below zero, the defect would form until it had moved the Fermi level.", "At a charge of −1 the defect can capture a hole from the valence-band top, which frees 5.53 eV. Its luminescence isn't settled, since its levels aren't, so these numbers are only for information. The atoms then move, by 3.9 amu^½ Å in mass-weighted distance, and give 1.83 eV to phonons, so the emission peaks at 3.70 eV. Of that relaxation, 0.39 eV is the correction for the cell's size, mostly for the ions' polarisation beyond it. The motion and its forces are only those within the cell. By the forces that set off that motion, the phonons' mean energy is 76 meV, and so the Huang–Rhys factor is 24. That makes the band 0.88 eV wide at half its height in the cold, and 0.92 eV at 300 K. The two states' parabolas cross 1.9 eV up, which is the classical barrier to capture without light. Any error in HSE06's gap passes into these energies. This capture is at the level (0/−1), 5.53 eV above the valence-band top and 2.66 eV below the conduction-band bottom. That isn't among the levels above, since the state at a charge of 0 misses being stable by 0.34 eV where it comes nearest. In that state, with one unpaired electron and 53% of the atoms' spin on one Cu and one O, it has 4 O at 2.20 to 2.58 Å and 1 P at 2.43 Å.", "At a charge of +3, −1 and −3 at least one starting structure didn't settle, or rearranged the whole cell, and is left out. Where Cu has a partly filled d or f shell, its levels are less sure, since r²SCAN misplaces such a shell.", "These further numbers aren't settled. States at a charge of −1 and −3 aren't counted, since the whole cell rearranged. If they are counted, then by r²SCAN's own states, at +3, +2, +1, 0, −1, −2 and −3, (+1/−1) lies 2.62 eV below the conduction-band bottom, and (−1/−3) lies 1.33 eV below the conduction-band bottom.", "The remaining notes are on the crystal's structure and ground state.", "The crystal's relaxation began in space group P6_3 with 20 atoms in the primitive cell, and ended within 0.03 Å of the higher symmetry of space group P6_3/m.", "The crystal lies 6 meV per atom above another structure of this formula, a measured one (COD 8103663) in space group P2_1/c."]}, "run_times": {"this_property": ["Our DFT code, r²SCAN single point (20 atoms, 50 k-points): 8 s on 4 vCPUs (AMD EPYC).", "Our DFT code, HSE06 single point with band energies (20 atoms, 32 k-points, bands at 1 k-point): 27 s on 16 vCPUs (AMD EPYC).", "Our DFT code, r²SCAN single point with band energies (20 atoms, 108 k-points, bands at 4 k-points): 10 s on 4 vCPUs (AMD EPYC).", "Our DFT code, r²SCAN DFPT Γ-point phonons, permittivity and Born charges with their ground state (20 atoms, 50 k-points, further k-points of its own for the field's response): 24 s on 16 vCPUs (AMD EPYC).", "pydefect, finite-size charge corrections, 20 runs: 2 to 4 s each on 4 vCPUs (AMD EPYC), summing to 53 s.", "Its runs, timed or not, include those on the perfect crystal, and any on an element, but not those behind its hull of competing phases."]}}